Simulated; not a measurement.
{"formula": "Bi2TiO5", "space_group": "Cmcm", "property": "elastic stiffness", "method": {"name": "r²SCAN, from the stresses under small strains with the atoms relaxed, at 0 K", "program": "dft", "known_error": "In our tests of r²SCAN on semiconductors and insulators without moments, the bulk modulus was typically 6% from the measured one (167 crystals), and the shear modulus 4%, mostly too high (57)."}, "notes": ["The values leave out spin–orbit coupling.", "The remaining notes are on the crystal's structure and ground state.", "With spin–orbit coupling a gap in r²SCAN is usually too narrow, so it needn't be nearer the real one than the gap without."], "caution": "Some of these results are doubtful; see the notes after them.", "values": {"bulk_modulus_GPa": null, "shear_modulus_GPa": null, "young_modulus_GPa": null, "poisson_ratio": null, "elastically_stable": null, "elastic_constants_GPa": null, "density_g_per_cm3": 7.15}, "structure": {"cell": {"a": 3.958, "b": 12.531, "c": 10.222}, "sites": [["Bi", "8f", 0, 0.1437, 0.0745], ["Ti", "4c", 0, 0.8385, 0.25], ["O", "4c", 0, 0.2961, 0.25], ["O", "8f", 0, 0.0654, 0.6165], ["O", "8f", 0, 0.2749, 0.5816]], "relaxed_in": "r²SCAN", "starting_structure": "a calculated one from the Materials Project"}, "ground_state": {"method": "r²SCAN", "program": "dft", "energy_above_hull_meV_per_atom": 114, "magnetic_order": "none"}, "notes_on_the_results": {"notes": ["A strain of about 1% moves atoms by up to 0.19 Å, too far for the stresses to be taken as linear in it, so there are no reliable elastic constants. The crystal is very soft along that motion, or unstable. Atoms of the site Ti move furthest, one of them roughly along a, under the strain ε₃ = −1%, ε₆ = +1.5% (x along a and y in the plane of a and b).", "A linear fit to the stresses all the same gives, in GPa, C₁₁ = 132, C₁₂ = 52.4, C₁₃ = 41.6, C₂₂ = 116, C₂₃ = 20.3, C₃₃ = 146, C₄₄ = 16.1, C₅₅ = 45.5, C₆₆ = −21.9 (atoms relaxed under strains of about 1%, x along a and y in the plane of a and b). By those the crystal would be mechanically unstable, but such a fit can't show that it is. These numbers may be far off, and don't count as results.", "The remaining notes are on the crystal's structure and ground state.", "Another structure of this formula, one from the Materials Project in space group Cmc2_1, lies 101 meV per atom below the crystal.", "Without spin–orbit coupling, a wide gap in r²SCAN of an oxide of Bi is typically within about 10% of the measured edge of absorption."]}, "run_times": {"this_property": ["r²SCAN relaxation in a fixed cell for the elastic constants, 6 runs (16 atoms, 80 k-points): from 16 s (5 steps) to 32 s (11 steps) on 16 vCPUs (AMD EPYC), summing to 2.2 min."]}}